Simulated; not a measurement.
{"formula": "SrCoAl4", "space_group": "Pmma", "property": "relaxed structure and formation energy", "method": {"name": "r²SCAN", "program": "dft", "known_error": "On alloys and other crystals with few anions or none in our tests, it missed measured formation enthalpies by 0.05 eV per atom and volumes by 1.5% on average. Its competing phases and elements may have used any of our builds. Put on one zero, their energies agreed within 0.13 meV per atom in nine of ten, but about one magnetic run in fifty ended in another state."}, "notes": ["A learned potential took the relaxation's first steps, and DFT finished it. No distortion of lower symmetry was looked for, except any that an order of spins or orbitals brings, so the crystal may be unstable against one.", "The hull is built from a list of measured and predicted phases of these elements, in the same method. Most of those were relaxed by a learned potential and then loosely by DFT, which in a few left the potential's cell as it was.", "In our tests the cohesive energies of 22 transition metals missed by 0.4 eV per atom on average, and a compound carries its elements' errors in proportion.", "The states at the Fermi level are averaged over about 0.1 eV.", "A label such as Al1 counts that element's sites, in the structure's order.", "Our list of phases has no other structure of this formula, so none was compared.", "r²SCAN puts the magnetic metals Cr, Fe and Co too low in energy beside many of their compounds, so one that has been made can seem unstable, most of all where that element is among its competing phases. In our tests, the formation energies of CoSb, Co₂P, Zr₂Co, HfCo₂, FeGe, FeSi and Cr₃Si lay about 0.1 to 0.2 eV per atom above measured ones, but those of Pt's alloys with Cr or Fe (CrPt₃, FePt, FePt₃ and Fe₃Pt) lay about as far below."], "values": {"formation_energy_eV_per_atom": -0.362, "energy_above_hull_meV_per_atom": 26, "cohesive_energy_eV_per_atom": 3.84, "band_gap_eV": 0.0, "states_at_fermi_level_per_eV_per_atom": 0.36, "unenhanced_sommerfeld_coefficient_mJ_per_K2_per_mol_of_atoms": 0.84, "density_g_per_cm3": 3.74, "volume_Å3_per_atom": 18.85, "magnetic_order": "none", "dimensions_of_bonding": 3, "is_polar": false, "nearest_neighbours_Å": {"Co–Al": 2.29, "Sr–Co": 3.17}, "neighbours": {"Sr": "1 Co at 3.17 Å, 12 Al at 3.25 to 3.52 Å and 2 Sr at 3.97 Å", "Co": "8 Al (2 at 2.29, 4 at 2.52 and 2 at 2.54 Å) and 1 Sr at 3.17 Å", "Al1": "2 Co at 2.29 Å (180° apart), 8 Al (4 at 2.80 and 4 at 2.85 Å) and 2 Sr at 3.52 Å", "Al2": "2 Co at 2.54 Å, 8 Al (2 at 2.70, 4 at 2.80 and 2 at 2.98 Å) and 2 Sr at 3.25 Å", "Al3": "2 Co at 2.52 Å, 5 Al at 2.70 to 2.98 Å and 4 Sr (2 at 3.36 and 2 at 3.42 Å)"}, "shortest_distances_of_other_pairs_Å": {"Co–Co": 3.97}, "lowest_mixture_of_other_formulas": [{"formula": "SrCo2Al9", "space_group": "P6/mmm", "share_of_atoms": 0.564, "formation_energy_eV_per_atom": -0.399, "structure_is_from": "the Materials Project"}, {"formula": "Sr7Al10", "space_group": "R-3m", "share_of_atoms": 0.291, "formation_energy_eV_per_atom": -0.29, "structure_is_by_analogy": true}, {"formula": "CoAl", "space_group": "Pm-3m", "share_of_atoms": 0.145, "formation_energy_eV_per_atom": -0.537, "structure_is_from": "the Materials Project"}], "energy_above_that_mixture_meV_per_atom": 26}, "structure": {"cell": {"a": 7.782, "b": 3.972, "c": 7.32}, "sites": [["Sr", "2e", 0.25, 0, 0.4014], ["Co", "2e", 0.25, 0, 0.8343], ["Al", "2a", 0, 0, 0], ["Al", "2f", 0.25, 0.5, 0.0507], ["Al", "4j", 0.0746, 0.5, 0.7332]], "relaxed_in": "r²SCAN", "before_relaxation": {"source": "a calculated one, made by putting other elements into a structure from the Materials Project or the Crystallography Open Database and relaxing it with the learned potential PET-OMat", "space_group": "Pmma", "cell": {"a": 7.785, "b": 4.007, "c": 7.299}, "sites": [["Sr", "2e", 0.25, 0, 0.3982], ["Co", "2e", 0.25, 0, 0.8284], ["Al", "2a", 0, 0, 0], ["Al", "2f", 0.25, 0.5, 0.0474], ["Al", "4j", 0.0725, 0.5, 0.7256]]}}, "notes_on_the_results": {"notes": ["The formation energy is relative to fcc Sr (ferromagnetic in r²SCAN, unlike the real metal; the moments lower that metal by about 8 meV per Sr atom), ferromagnetic fcc Co (lower in r²SCAN than its usual form) and fcc Al.", "The relaxed crystal is itself among the listed phases, one from Alexandria.", "No lower state came from starting with parallel or opposed spins."]}, "run_times": {"relaxation_and_ground_state": ["The learned potential PET-OMat, first guess at the structure, which DFT may not use (12 atoms): 7 s on 4 vCPUs (Intel Xeon).", "r²SCAN single point, 7 runs (12 atoms): from 11 s (192 k-points, light settings) to 33 s (160 k-points, spin-polarised, light settings) on 4 vCPUs (AMD EPYC), summing to 2.2 min.", "r²SCAN single point, 5 runs: from 10 s (12 atoms, 400 k-points) to 14 s (24 atoms, 96 k-points, spin-polarised, light settings) on 16 vCPUs (AMD EPYC), summing to 63 s.", "r²SCAN relaxation, 2 runs (12 atoms): 9 s (168 k-points, 5 steps) and 17 s (400 k-points, 4 steps) on 16 vCPUs (AMD EPYC).", "r²SCAN single point with band energies (12 atoms, 192 k-points, bands at 166 k-points): 14 s on 16 vCPUs (AMD EPYC).", "Together these used 37 vCPU-minutes."]}}